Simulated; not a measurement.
{"formula": "Rb2UF6", "space_group": "Immm", "property": "magnetic ground state among collinear orders", "method": {"name": "r²SCAN+U (U = 1 eV on uranium)", "program": "dft", "known_error": "On oxides and halides of Ce and uranium we have tested it on only two measured magnets, which are too few to give its error."}, "notes": ["The moments are spins alone, and a site's is that within a sphere whose radius is about 0.4 of its atom's shortest bond.", "The values with spin–orbit coupling rest on a further run, with no atom moved and the spins started along c. All the others leave it out. A small change in an actinide's spin doesn't show that the coupling matters little.", "The moments on uranium are the spins alone, without the orbital moment, which opposes the spin and is usually as large or larger. The real moments on uranium, and their order, may be quite different, or they may vanish.", "In our tests on UO₂, CeO₂ and CeF₃, the gap in r²SCAN+U was about 1 to 3 eV too narrow (against the measured gaps in Chen and Kaltsoyannis, J. Phys. Chem. C 126, 11426, 2022; Lukens et al., Chemical Science, 2023; and Itoh et al., Journal of Luminescence, 2009).", "With spin–orbit coupling a gap in r²SCAN+U is usually too narrow, so it needn't be nearer the real one than the gap without."], "caution": "Some of these results are doubtful; see the notes after them.", "values": {"magnetic_order": "ferromagnetic", "kind_of_order_is_decided_in_this_method": false, "net_moment_μB_per_formula_unit": 2.0, "magnetisation_T": 0.14, "site_moments_μB": {"U": 1.68}, "with_spin_orbit": {"sizes_of_spin_moments_μB": {"U": 1.59}, "net_spin_moment_μB_per_formula_unit": 1.91}, "without_it_on_the_same_k_points": {"sizes_of_spin_moments_μB": {"U": 1.68}, "net_spin_moment_μB_per_formula_unit": 2.0}, "list_of_orders": [{"order": "spins opposed in none of the U–U pairs at 4.16 Å, none at 6.45 Å and all at 7.42 Å", "energy_meV_per_magnetic_atom": -0.2}, {"order": "parallel spins", "energy_meV_per_magnetic_atom": 0}, {"order": "spins opposed in none of the U–U pairs at 4.16 Å, all at 6.45 Å and half at 7.42 Å", "energy_meV_per_magnetic_atom": 0.0}, {"order": "spins opposed in all of the U–U pairs at 4.16 Å, all at 6.45 Å and half at 7.42 Å", "energy_meV_per_magnetic_atom": 0.1}]}, "structure": {"cell": {"a": 4.162, "b": 6.451, "c": 12.702}, "sites": [["Rb", "4i", 0, 0, 0.3342], ["U", "2a", 0, 0, 0], ["F", "4h", 0, 0.3092, 0.5], ["F", "8l", 0, 0.2152, 0.1355]], "relaxed_in": "r²SCAN+U (U = 1 eV on uranium)", "starting_structure": "a guess, made by putting other elements into another crystal's structure, and relaxing or resizing it with learned potentials"}, "ground_state": {"method": "r²SCAN+U", "program": "dft", "energy_above_hull_meV_per_atom": 0}, "notes_on_the_results": {"notes": ["By their coarse meshes of k-points, the list's energies can be several meV off.", "The lowest orders that were compared lie within 1 meV per magnetic atom of each other, so in this method the crystal would order only below about 10 K, if at all, unless other pairs of spins couple more strongly.", "The magnetic order is undecided, since the lowest states are too close to rank with confidence. One of them has opposed spins and no net moment, and the values are for another.", "This is the lowest state found from six collinear starts. The list's distances and energies, per U, are from rougher runs with fewer k-points, on the structure relaxed from parallel spins. With the full k-points, and relaxed only where that promised a gain, the best other state lies within 0.1 meV per U of it. In the rougher runs, an opposed order at +0.1 meV per U has a gap in r²SCAN+U that is 0.13 eV wider than parallel spins'. The list leaves out further states, from +0.1 up.", "The electrons with a U may settle in several states, and this is the lowest that a search found in this cell."]}}